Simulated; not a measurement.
{"formula": "Mn3Co4Ge6", "space_group": "Cmm2", "property": "magnetic ground state among collinear orders", "method": {"name": "r²SCAN", "program": "dft", "known_error": "On metals of V to Ni other than oxides and halides in our tests, it told rightly whether a magnet has a net moment or is an antiferromagnet in 82 of 96, made strong magnets' net moments 14% too large on average, and gave moments to 13 of 22 that have no magnetic order. Its competing phases and elements may have used one too. Put on one zero, their energies agreed within 0.13 meV per atom in nine of ten, but about one magnetic run in fifty ended in another state."}, "notes": ["The moments are spins alone, and a site's is that within a sphere whose radius is about 0.4 of its atom's shortest bond.", "A label such as Mn1 counts that element's sites, in the structure's order.", "Moments that are too large can reverse the polarisation's sign, as they do in iron.", "r²SCAN puts the magnetic metals Cr, Fe and Co too low in energy beside many of their compounds, so one that has been made can seem unstable, most of all where that element is among its competing phases.", "In our tests r²SCAN made most magnetic metals' net moments too large, a few by over half. A weak moment can be several times too large, and even a large one may not be real."], "caution": "Some of these results are doubtful; see the notes after them.", "structure": {"cell": {"a": 5.065, "b": 8.676, "c": 7.844}, "sites": [["Mn", "2a", 0, 0, 0], ["Mn", "4c", 0.25, 0.25, 0.2399], ["Co", "2b", 0, 0.5, 0.2371], ["Co", "2b", 0, 0.5, 0.7399], ["Co", "4c", 0.25, 0.25, 0.7393], ["Ge", "2a", 0, 0, 0.3333], ["Ge", "2a", 0, 0, 0.6637], ["Ge", "4e", 0, 0.3347, 0.5013], ["Ge", "4e", 0, 0.3323, 0.9791]], "relaxed_in": "r²SCAN", "starting_structure": "a calculated one from the Materials Project"}, "values": {"magnetic_order": "ferromagnetic", "kind_of_order_is_decided_in_this_method": true, "net_moment_μB_per_formula_unit": 10.39, "magnetisation_T": 0.7, "site_moments_μB": {"Mn1": 3.99, "Mn2": 2.7, "Co1": 1.47, "Co2": -0.06, "Co3": -0.03, "Ge1": -0.12, "Ge3": -0.04, "Ge4": -0.04}, "spin_polarisation_at_fermi_level_percent": -16, "list_of_orders": [{"order": "parallel spins", "energy_meV_per_magnetic_atom": 0}, {"order": "spins opposed in none of the Co1–Mn2 pairs at 2.51 Å, none of the Mn1–Mn2 pairs at 3.14 Å and all at 6.47 Å", "energy_meV_per_magnetic_atom": 8.7}, {"order": "spins opposed in none of the Co1–Mn2 pairs at 2.51 Å, all of the Mn1–Mn2 pairs at 3.14 Å and all at 6.47 Å", "energy_meV_per_magnetic_atom": 59}]}, "ground_state": {"method": "r²SCAN", "program": "dft", "energy_above_hull_meV_per_atom": 118}, "notes_on_the_results": {"notes": ["By their coarse meshes of k-points, the list's energies can be several meV off.", "The polarisation is averaged over about 0.1 eV, and is negative since it favours the minority spin.", "This is the lowest state found from 19 collinear starts. The list's distances and energies, per magnetic atom, are from rougher runs with fewer k-points, on the structure relaxed from parallel spins. With the two compared states relaxed and with the full k-points, the best other state lies 8.1 meV per magnetic atom higher. The list leaves out further states, from +65 up. The atoms that count as magnetic here are all of the Mn and 1/4 of the Co."]}}